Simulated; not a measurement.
{"formula": "MgZn", "space_group": "Pmma", "property": "plasma frequency and Fermi velocity", "method": {"name": "r²SCAN", "program": "The DFT code and BoltzTraP2 26.3.1", "known_error": "In our tests on 28 metals, its plasma frequencies missed the measured ones by 13% in the median and were mostly too high, most of all in the magnets Fe and FeSn, at 1.7 and 2.6 times the measured."}, "notes": ["BoltzTraP2 interpolated the bands from 3260 irreducible k-points. The sums over the Fermi surface are at 300 K, without spin–orbit coupling. The plasma frequency is Drude's, unscreened. All electrons are taken to have one mean free path λ, which isn't calculated. Correlations that make electrons heavier are left out."], "values": {"plasma_frequency_eV": 7.46, "rms_fermi_velocity_1e5_m_per_s": 11.8, "resistivity_times_mean_free_path_1e-16_ohm_m2": 10.8, "lowest_plasma_frequency_eV": 6.74, "highest_plasma_frequency_eV": 7.98, "resistivity_times_mean_free_path_along_best_axis_1e-16_ohm_m2": 9.83, "resistivity_times_mean_free_path_along_worst_axis_1e-16_ohm_m2": 12.6}, "structure": {"cell": {"a": 4.586, "b": 3.073, "c": 4.908}, "sites": [["Mg", "2e", 0.25, 0, 0.195], ["Zn", "2f", 0.25, 0.5, 0.6755]], "relaxed_in": "r²SCAN", "starting_structure": "a calculated one from the Materials Project"}, "ground_state": {"method": "r²SCAN", "program": "dft", "energy_above_hull_meV_per_atom": 46, "magnetic_order": "none"}, "notes_on_the_results": {"notes": ["The plasma frequency is 7.98 eV along b, 7.62 along a and 6.74 along c, with a root mean square of 7.46. On their own k-mesh, these sums have 0.27 states per eV and atom at the Fermi level.", "The resistivity times λ is 9.83 × 10⁻¹⁶ Ω m² along b, 10.4 along a and 12.6 along c, with a harmonic mean of 10.8.", "The remaining notes are on the crystal's structure and ground state.", "Another structure of this formula, one built by analogy with a form of MgCo, in space group Fd-3m, lies 43 meV per atom below the crystal."]}, "run_times": {"this_property": ["r²SCAN single point with band energies, 5 runs (4 atoms, 648 k-points): from 12 s (bands at 189 k-points) to 21 s (bands at 320 k-points) on 4 vCPUs (Intel Xeon), summing to 81 s.", "r²SCAN single point with band energies, 3 runs (4 atoms, 648 k-points): from 5 s (bands at 1,630 k-points) to 14 s (bands at 1,155 k-points) on 16 vCPUs, summing to 27 s.", "BoltzTraP2, band interpolation and Boltzmann transport, 3 runs (4 atoms, 4 bands): from 9 s (189 irreducible k-points) to 12 s (1,155 irreducible k-points) on 4 vCPUs (AMD EPYC), summing to 30 s.", "BoltzTraP2, band interpolation and Boltzmann transport (4 atoms, 4 bands, 3,260 irreducible k-points): 45 s on 32 vCPUs (AMD EPYC).", "Together these used 39 vCPU-minutes."]}}